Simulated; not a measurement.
{"formula": "Si", "space_group": "Ia-3", "property": "surface energy and work function", "of": {"face": "(2 1 1)", "termination": "Si, with Si at 0.26 Å, Si at 0.55 Å and 2 Si at 0.81 Å beneath it as cut"}, "method": {"name": "r²SCAN on a slab", "program": "dft", "known_error": "In our r²SCAN tests, work functions were 0.2 eV too low on average and up to 0.7 (37 faces of 16 crystals), and five elements' mean surface energies within 21% of measurement; compounds' are untested."}, "notes": ["The surface stress is rough: in our test on one face of a metal, it went from 0.8 to 1.9 N/m with the mesh and the thickness.", "The cut breaks 11.1 Si–Si (2.32 to 2.39 Å) bonds per nm², for the two new faces together.", "The slab is bare and stoichiometric. A learned potential (PET-OMat) chose its cut and starting positions, from which r²SCAN relaxed it, with its middle held. A reconstruction may have been missed, and no other thickness was tried."], "caution": "Some of these results are doubtful; see the notes after them.", "values": {"surface_energy_J_per_m2": 1.21, "work_function_eV": 4.79, "tensile_surface_stress_averaged_over_directions_N_per_m": 0.5, "outer_atoms_move_out_from_slab_middle_A": {"Si": -0.74}}, "measured": ["Measured on Si (Fd-3m): surface energy 1.23 J/m² ({111} implied).", "Measured on Si (Fd-3m): surface energy 1.24 J/m² (single crystal, solid-vapour).", "Measured on Si (Fd-3m): work function 4.8 eV.", "Measured on Si (Fd-3m): work function 4.6 eV.", "Measured on Si (phase not stated): work function 4.85 eV (clean surface in vacuum)."], "structure": {"cell": {"a": 6.647}, "sites": [["Si", "16c", 0.1007, 0.1007, 0.1007]], "relaxed_in": "r²SCAN", "starting_structure": "a calculated one from the Materials Project", "slab": {"atoms": 32, "thickness_A": 10.9, "surface_cell": {"a": 5.76, "b": 9.4, "gamma": 90.0}}}, "ground_state": {"method": "r²SCAN", "program": "dft", "energy_above_hull_meV_per_atom": 186, "magnetic_order": "none"}, "notes_on_the_results": {"notes": ["Relaxing forms new Si–Si bonds of 2.35 Å in place of severed ones.", "It moves Si atoms by up to 1.4 Å, so the values are of a face that has rearranged, and may no longer end as it was cut.", "Another cut of this face gives 1.13 J/m².", "The remaining notes are on the crystal's structure and ground state.", "Another structure of this formula, a measured one (COD 4104917) in space group Fd-3m, lies 186 meV per atom below the crystal.", "The ground state's bands, in r²SCAN, touch or overlap only slightly, and that functional can close a real gap."]}, "run_times": {"this_property": ["The learned potential PET-OMat, first guess at the structure, which DFT may not use (8 atoms): 8 s on 4 vCPUs (AMD EPYC).", "The learned potential PET-OMat, screening and relaxations of candidate slabs, 3 runs (at most 112 atoms): from 61 s (1 face) to 3.4 min (8 faces) on 16 vCPUs, summing to 5.8 min.", "r²SCAN relaxation in a fixed cell, 5 runs (cell with vacuum): from 21 s (24 atoms, 49 k-points, 6 steps) to 32 s (24 atoms, 49 k-points, 12 steps) on 16 vCPUs (AMD EPYC), summing to 2.2 min.", "r²SCAN single point, 5 runs (cell with vacuum): from 16 s (24 atoms, 100 k-points) to 30 s (32 atoms, 60 k-points) on 16 vCPUs (AMD EPYC), summing to 2.0 min.", "r²SCAN single point, 3 runs (8 atoms): from 33 s (1,400 k-points) to 40 s (1,440 k-points) on 4 vCPUs (AMD EPYC), summing to 1.8 min.", "r²SCAN single point with band energies (32 atoms, 60 k-points, bands at 22 k-points, cell with vacuum): 48 s on 16 vCPUs (AMD EPYC).", "Together these used 3.0 vCPU-hours.", "These runs were for 5 cuts of its faces together."]}}